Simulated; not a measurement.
{"formula": "Rb2NiO2", "space_group": "I4/mmm", "property": "electric field gradients and quadrupole couplings", "method": {"name": "r²SCAN+U (U = 2.4 eV on Ni)", "program": "our DFT code", "known_error": "In our tests on 74 crystals, none a known magnet or with a U, 83 quadrupole couplings lay typically 10% from the measured ones, but small ones can be far off, and in four salts with nearly degenerate d orbitals Fe's Mössbauer splittings were mostly 1.6 to 3 times too large."}, "notes": ["The gradients are for atoms at rest. Vzz is the tensor's principal value of largest size. A coupling is the size of eQVzz/h, for the isotope's tabulated quadrupole moment Q (Stone, IAEA, INDC(NDS)-0833, 2021).", "The gradient at Ni is less sure than the known error says. In our repeats of gradients over 0.3 × 10²¹ V/m² that passed our other checks, our DFT code's and VASP's sizes differed by over a quarter at 17 of 48 sites of Ni and 12 of 44 of Ir, against 4% of all others.", "The gradients are those of the magnetic state, whose order, uneven filling of the orbitals or slight distortion can give a site a gradient or an asymmetry that the structure's symmetry forbids. Where it makes a site's atoms differ, the largest is given. An NQR line leaves out the hyperfine field of that order, which would split it.", "The remaining notes are on the crystal's structure and ground state.", "In our tests on oxides, the gap in r²SCAN with a U missed measured ones by 0.5 eV on average, and was about as often too wide as too narrow.", "r²SCAN+U can choose the wrong magnetic order, or give one to a crystal that really has none."], "caution": "The crystal's structure or ground state is in some doubt; see the notes after the results.", "structure": {"cell": {"a": 4.142, "c": 13.169}, "sites": [["Rb", "4e", 0, 0, 0.3458], ["Ni", "2a", 0, 0, 0], ["O", "4e", 0, 0, 0.1287]], "relaxed_in": "r²SCAN+U (U = 2.4 eV on Ni)", "starting_structure": "a measured one from the Crystallography Open Database"}, "values": {"sites": {"Rb": {"Vzz_1e21_V_per_m2": 3.89, "asymmetry": 0.0, "Vzz_axis": "along c (towards a neighbouring O)", "isotope": "87Rb", "quadrupole_coupling_size_MHz": 12.6, "highest_NQR_line_MHz": 6.28}, "Ni": {"Vzz_1e21_V_per_m2": 0.61, "asymmetry": 0.0, "isotope": "61Ni", "quadrupole_coupling_size_MHz": 2.39, "highest_NQR_line_MHz": 1.2}, "O": {"Vzz_1e21_V_per_m2": -0.33, "asymmetry": 0.0, "isotope": "17O", "quadrupole_coupling_size_MHz": 0.202, "highest_NQR_line_MHz": 0.061}}}, "ground_state": {"method": "r²SCAN+U", "program": "our DFT code", "energy_above_hull_meV_per_atom": 0, "magnetic_order": "antiferromagnetic"}, "notes_on_the_results": {"notes": ["The remaining notes are on the crystal's structure and ground state.", "Learned potentials relaxed some other structures of this formula and put them higher, and DFT didn't calculate them, so one may still be lower.", "The lowest calculated mixture of competing phases rests on the fitted energy of Ni, with which that metal's compounds are usually off by 0.1 eV for each of its atoms, and seldom by over 0.3. Alloys and other metal-rich compounds of Ni are left out in r²SCAN+U, and one of them might lower the mixture."]}, "run_times": {"this_property": ["Our DFT code, r²SCAN+U single point with electric field gradients (10 atoms, 200 k-points, spin-polarised): 37 s on 4 vCPUs (AMD EPYC)."]}}